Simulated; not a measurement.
{"step": "CHCN* → CH* + CN*", "face": "η₂-CuAl(001)", "about": "Part of a network of reactions for the thermal atomic layer deposition of CuAl on itself. The slab was cut from the crystal at rev-vdW-DF2's lattice (a = 12.064, b = 4.085, c = 6.914 Å), and is 11.3 Å thick, with its lowest 70% of atoms held and Al and Cu outermost. That cell is monoclinic, with β = 124.9°. In rev-vdW-DF2 it had the lowest surface energy of 43 endings of 6 low-index faces that aren't polar, each in its smallest cell, at chemical potentials midway between those of the film's equilibria with its two neighbouring solids. In rev-vdW-DF2's tests of this slab with Cl, CO and an adatom, a finer k-mesh than the energies' moved an energy of adsorption by up to 0.02 eV (1.6%), a wider cell (where the site was the same) by 0.01 eV (1.1%), and more held layers by 0.05 eV (3.6%), where the percentages are of those energies' mean size. The film is taken to be this form of the crystal, though it may grow in another, or be amorphous.", "method": "Plane-wave PAW DFT in our DFT code. rev-vdW-DF2 made the structures and vibrations, from starts that learned potentials proposed, and r²SCAN+rVV10, optB88-vdW and RPBE are single points on those structures. optB88-vdW is close kin to rev-vdW-DF2, so their agreement shows little, and RPBE has no dispersion, so it binds large fragments too weakly. A star marks what is adsorbed. Each fragment is alone in its cell on a clean face, where a film that grows is crowded and rough. Energies are electronic, with no zero-point energy unless they say so. The slab is Al60Cu55, with its lowest 80 atoms held, in a cell of 1.23 nm² by 27.5 Å, with a dipole correction. Its k-mesh is 2×2 shifted for structures and 3×3 shifted for energies, which are extrapolated from a Gaussian smearing of 0.2 eV. Each energy had a search for lower electronic states. rev-vdW-DF2's also tested for a magnet, and the other methods have spin only where it found one. Wavenumbers are with the slab held still, so by the reduced mass the stretch of a bond to one of its atoms is too low, by up to about half where that atom is much the lighter. Reactants and products are each at their lowest found, and apart, from runs that aren't among those timed here. Atoms count as bonded within 1.22 times the sum of their covalent radii plus 0.1 Å, and hollows of different stacking aren't told apart.", "search": "The learned potential PET-MAD began 18 scans and 40 guesses with the bonds half made, and refined the lowest, which it also tried at 24 other places. Another learned potential climbed from 32 copies of the lowest tops. DFT tried 3 of the lowest paths, and a lower one may exist. Moves between sites and conformers are taken to be faster than the step. One calculator jumped between all these structures, which is the likely cause of any warning on its trajectory's energy.", "known_errors": ["Against 15 barriers of small molecules on Ru, Rh, Ir and NiAl, derived from measurements (three are those of functionals that match molecular beams, one of them RPBE), the mean absolute error was 0.41 eV (46% of the mean size) in rev-vdW-DF2, 0.50 (55%) in r²SCAN+rVV10, 0.35 (39%) in optB88-vdW and 0.16 (18%) in RPBE. On average rev-vdW-DF2 put the 7 from the gas 0.56 eV (77%) too low, the 5 splittings on the surface 0.29 eV (31%) too low and the 3 recombinations 0.28 eV (22%) too high. In rev-vdW-DF2, 29 differences between them of over 0.2 eV (0.87 on average) were 58% off, and 86% had the right sign. So rev-vdW-DF2 missed our pass mark (0.2 eV and 25%, with differences under 50% off and 85% right in sign). RPBE met it. Trends between faces are barely tested. No measured case had a halogen, a precursor or a large ligand, or was on Mo or a silicide.", "A random 162 steps were searched again on PET-MAD alone, about three times as hard and from another seed. In rev-vdW-DF2 its top was over 0.1 eV lower (about 14% of a typical barrier) in 24, and that much higher in 11. Only 10 of the lower ones were converged saddles that lead to the products, and those were at most 0.5 eV lower.", "As a test of the program alone, VASP made r²SCAN+rVV10 single points on the same structures for 1099 steps of smaller fragments without spin. Its barriers differed from our DFT code's by a mean 0.004 eV (0.6% of their mean size), and by at most 0.03."], "outcome": "The top is a saddle that was converged on DFT's forces, with a negative curvature along its mode. DFT relaxations from its two sides gave the structures before and after it. Those could stop at 0.05 eV/Å, so either may be a shelf and no true minimum.", "top_above_the_reactants_eV": {"rev-vdW-DF2": 2.12, "r²SCAN+rVV10": 2.2, "optB88-vdW": 2.05, "RPBE": 2.14, "range": "0.15 eV, 7% of their mean size (0.15 eV without RPBE)"}, "reaction_energy_eV": {"rev-vdW-DF2": 0.65, "r²SCAN+rVV10": 0.56, "optB88-vdW": 0.61, "RPBE": 0.65, "range": "0.09 eV, 15% of their mean size (0.09 eV without RPBE)", "signs": "agree"}, "rates": {"about": "By transition-state theory, at kT/h over the highest in free energy of the top and the two sides, with no tunnelling, diffusion or count of equivalent paths. Where two fragments meet, a constant is per site, and is to be multiplied by both coverages. The adsorbate's atoms vibrate harmonically on a rigid slab, with imaginary modes and those under 50 cm⁻¹ raised to that, which understates the entropy of what is loosely bound.", "°C": [200, 300, 400], "forward": {"rev-vdW-DF2_zero_point_change_to_the_top_eV": -0.1, "rev-vdW-DF2_prefactor_over_the_top_at_300_°C_per_s": "2.4e+13", "log10_rate_constant_per_s": {"rev-vdW-DF2": [-8.2, -4.4, -1.7], "r²SCAN+rVV10": [-9.1, -5.1, -2.3], "optB88-vdW": [-7.5, -3.8, -1.2], "RPBE": [-8.4, -4.5, -1.8], "range": [1.6, 1.3, 1.1], "range_without_RPBE": [1.6, 1.3, 1.1]}}, "backward": {"rev-vdW-DF2_zero_point_change_to_the_top_eV": -0.03, "rev-vdW-DF2_prefactor_over_the_top_at_300_°C_per_s": "1.4e+13", "log10_rate_constant_per_s": {"rev-vdW-DF2": [-2.2, 0.5, 2.4], "r²SCAN+rVV10": [-4.0, -1.0, 1.2], "optB88-vdW": [-1.9, 0.8, 2.6], "RPBE": [-2.4, 0.4, 2.3], "range": [2.1, 1.8, 1.4], "range_without_RPBE": [2.1, 1.8, 1.4]}}}, "in_rev-vdW-DF2": {"apart": {"CHCN*": "C to 2 Al; N to 1 Al", "CH*": "C to 2 Al and 2 Cu", "CN*": "C to 1 Al; N to 1 Al"}, "along_the_path": {"before": {"eV_against_the_top_on_the_structures_mesh": -2.1, "parting_C1–C3_Å": 1.37, "bonded": "C to 2 Al; N to 1 Al"}, "top": {"eV_against_the_top_on_the_structures_mesh": 0.0, "parting_C1–C3_Å": 2.29, "bonded": "C to 2 Al; N to 1 Al"}, "after": {"eV_against_the_top_on_the_structures_mesh": -0.52, "parting_C1–C3_Å": 4.22, "bonded": "C to 2 Al and 1 Cu; N to 1 Al"}}, "at_the_top": {"bonds_to_the_slab_Å": {"C1–Al(s)": [1.98, 2.02], "N4–Al(s)": [1.89]}, "own_bonds_Å": {"C1–H2": 1.1, "C3–N4": 1.19}, "bader_charge_e": -2.12, "bader_charges_e": {"C1": -1.31, "H2": 0.04, "C3": 0.82, "N4": -1.67}, "work_function_eV": {"clean": 4.09, "with_it": 4.63}, "largest_move_of_a_slab_atom_Å": 0.36, "wavenumbers_cm-1": "350i 107 134 234 292 398 420 549 745 800 1950 2958", "structure_Å": "C1 0.00 0.00 1.13; H2 0.77 0.11 1.92; C3 -1.87 0.20 2.44; N4 -2.93 0.32 1.91; Al(s) -0.54 1.60 0.10; Al(s) -0.31 -1.78 0.23; Al(s) -3.75 0.09 0.22"}}, "run_times": ["a search for a fragment's poses with the learned potential PET-MAD (119 atoms): 605 s on 16 vCPUs (Intel Xeon).", "a search for a step's saddles with the learned potential PET-MAD (119 atoms): 790 s on 16 vCPUs (Intel Xeon).", "rev-vdW-DF2 search for a saddle and its ends in our DFT code, with the learned potential PET-MAD choosing the steps (119 atoms): 1,461 s on 16 vCPUs (AMD EPYC).", "rev-vdW-DF2 relaxation of a slab in our DFT code (115 atoms): 109 s on 16 vCPUs (Intel Xeon).", "rev-vdW-DF2 single point on a slab in our DFT code, with a search for lower electronic states, 3 runs (115 to 119 atoms): 61 to 696 s each on 16 vCPUs (AMD EPYC, Intel Xeon).", "r²SCAN+rVV10 single point on a slab in our DFT code, with a search for lower electronic states, 2 runs (115 to 119 atoms): 171 to 505 s each on 16 vCPUs (AMD EPYC, Intel Xeon).", "optB88-vdW single point on a slab in our DFT code, with a search for lower electronic states, 2 runs (115 to 119 atoms): 70 to 266 s each on 16 vCPUs (AMD EPYC, Intel Xeon).", "RPBE single point on a slab in our DFT code, with a search for lower electronic states, 2 runs (115 to 119 atoms): 43 to 54 s each on 16 vCPUs (AMD EPYC).", "searches for saddles and their ends with a learned potential, and not DFT (119 atoms): 22 s on one shared H100.", "rev-vdW-DF2 force constants of an adsorbate by finite differences in our DFT code (119 atoms): 557 s on 16 vCPUs (AMD EPYC)."]}